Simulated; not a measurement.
{"material": "amorphous Sb₅₆Se₄₄", "nominal_atomic_percent": {"Sb": 56.0, "Se": 44.0}, "how_its_cells_were_made": "A learned potential (a NEP) cooled 6 melts of about 100 atoms (starting temperature 1200 K) at 0.7 K/ps, under 0.3 GPa, and another, PET-MAD, annealed them. VASP, in r²SCAN+rVV10 without spin, then relaxed each glass's atoms and volume at 0 K. The melts were cooled under a load, which was chosen to bring six trial glasses near their measured densities. So fast a quench leaves more disorder than a real glass has, and the composition may really crystallise or unmix.", "cell": "Number 6 of 6. One cell's values scatter about the glass's.", "atoms_in_the_cell": {"Sb": 56, "Se": 44}, "structure": {"method": "A learned potential's quench, last relaxed in r²SCAN+rVV10 by our DFT code.", "cubic_cell_side_angstrom": 14.54, "positions_angstrom": {"Sb": [[3.29, 14.26, 6.23], [1.28, 1.31, 3.99], [7.27, 3.69, 3.22], [3.45, 10.27, 4.81], [9.36, 5.66, 3.58], [12.75, 6.48, 3.49], [13.81, 12.82, 2.89], [8.7, 7.96, 1.96], [11.13, 10.11, 4.24], [10.29, 4.97, 7.57], [8.15, 12.03, 1.78], [5.34, 8.65, 6.27], [5.06, 12.41, 14.54], [13.54, 12.28, 7.06], [9.89, 6.49, 11.64], [5.53, 4.77, 1.17], [5.57, 7.03, 3.82], [10.07, 4.61, 0.4], [11.59, 8.59, 1.8], [0.41, 10.85, 11.15], [10.11, 0.68, 13.26], [13.7, 1.83, 11.34], [11.15, 9.58, 12.0], [10.16, 0.36, 3.54], [10.56, 13.02, 6.03], [6.88, 0.87, 7.01], [4.51, 0.21, 1.61], [1.17, 7.99, 2.06], [13.72, 5.56, 10.03], [7.82, 10.0, 3.88], [7.74, 3.91, 8.61], [6.31, 0.76, 11.97], [6.17, 2.04, 0.08], [12.93, 11.47, 13.2], [8.87, 2.12, 1.3], [2.26, 11.49, 0.59], [12.58, 3.7, 4.68], [6.61, 11.42, 10.42], [2.37, 4.03, 12.49], [6.12, 4.77, 12.04], [10.65, 0.8, 7.77], [0.45, 2.44, 1.42], [0.43, 8.62, 7.86], [3.99, 4.86, 6.79], [8.91, 7.02, 6.08], [7.45, 9.09, 12.03], [11.04, 3.91, 12.31], [3.02, 5.67, 4.13], [4.32, 7.18, 11.98], [2.9, 12.33, 9.6], [5.16, 9.61, 2.6], [7.61, 12.7, 5.97], [2.58, 2.72, 8.94], [10.11, 11.83, 8.77], [1.11, 13.73, 13.65], [11.12, 13.03, 11.48]], "Se": [[4.72, 12.54, 4.81], [7.27, 6.04, 10.06], [7.61, 14.01, 3.57], [4.5, 10.26, 9.47], [0.8, 8.36, 10.42], [1.8, 13.05, 3.13], [2.04, 5.05, 10.06], [14.36, 3.94, 12.9], [12.68, 14.03, 9.68], [11.13, 6.76, 9.31], [6.57, 4.91, 6.49], [7.97, 13.69, 13.27], [12.09, 7.37, 12.94], [14.29, 5.93, 1.38], [5.56, 8.63, 13.78], [4.44, 13.46, 12.2], [4.93, 1.61, 5.4], [3.48, 3.65, 2.59], [14.23, 9.97, 1.24], [0.51, 3.59, 5.22], [2.45, 10.38, 12.7], [9.16, 10.22, 13.65], [8.1, 10.18, 8.62], [13.49, 0.27, 4.67], [0.25, 7.68, 4.51], [3.62, 7.27, 7.67], [13.73, 0.25, 0.55], [9.13, 2.34, 11.46], [12.4, 2.96, 2.22], [4.56, 14.11, 8.53], [10.64, 12.84, 1.76], [13.69, 10.81, 4.82], [1.76, 11.68, 7.32], [13.24, 3.14, 9.14], [2.53, 6.38, 13.64], [8.79, 14.15, 9.22], [14.2, 6.15, 7.53], [1.66, 1.14, 10.86], [12.84, 10.2, 8.49], [4.93, 2.91, 9.98], [7.84, 5.76, 14.08], [8.99, 2.08, 5.86], [2.7, 1.14, 14.5], [11.37, 8.03, 5.82]]}}, "density": {"method": "The volume that VASP's r²SCAN+rVV10 gave after the learned potential's quench.", "known_error": "It was about 4% under the measured density in 32 chalcogenide glasses and films.", "g_per_cm3": 5.56}, "thermal_conductivity": {"method": "Calculated by the harmonic theory of Allen and Feldman, in r²SCAN+rVV10 without spin, by our plane-wave PAW DFT code. That relaxed the cell's atoms again at its volume, to 0.003 eV/Å, and found its force constants by perturbation theory, at 300 eV and Γ. They were interpolated to 4×4×4 wavevectors. The long-ranged forces of the Born charges are left out in this cell, where the filled and empty levels at that k-point, which may be a defect's, lie within 0.5 eV, and the levels there are smeared by 0.05 eV. A mode's diffusivity sums its couplings to the others by the heat flux, and we gave that sum's delta function a Gaussian's standard deviation of 0.31 meV, which is four spacings of the lower half of the modes. The modes have Bose–Einstein statistics, and the structure is frozen at every temperature. Anharmonicity, the long free paths of sound waves, any electrons' heat and a film's interfaces are left out.", "known_error": "It usually reads low, and it failed its check on changes. For about 35 chalcogenide glasses and films at room temperature, it gave a median of about 0.75 of the measured value, and 0.6 to 1.15 for eight in ten. Most bulk selenides read about 0.7, as did Ge₂Sb₂Te₅, the best-measured film, while one laboratory's films and two Te-rich glasses mostly read high. It followed the changes among bulk Ge–Ga–Se glasses, but among like tellurides it did worse than assuming none. Other temperatures are unchecked, and many such glasses soften or crystallise below 600 K.", "cautions": ["Some of these results are doubtful; see the notes after them."], "at_300_k_w_per_m_k": 0.166, "along_x_y_and_z_at_300_k_w_per_m_k": [0.192, 0.16, 0.145], "by_temperature_w_per_m_k": {"100 K": 0.153, "150 K": 0.161, "200 K": 0.164, "250 K": 0.165, "300 K": 0.166, "400 K": 0.167, "500 K": 0.167, "600 K": 0.167}, "notes_on_the_results": {"cautions": ["In this cell, some interpolated modes away from Γ are imaginary, and are left out."]}}, "run_times": ["r²SCAN+rVV10 relaxation, perturbation theory and Allen–Feldman sums in our DFT code (100 atoms): 972 s on 16 vCPUs (AMD EPYC)."]}